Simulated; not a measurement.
{"formula": "Sc2Fe5C4", "space_group": "Fmmm", "property": "relaxed structure and formation energy", "method": {"name": "r²SCAN", "program": "dft", "known_error": "On magnetic metals in our tests, it missed measured formation enthalpies by 0.08 eV per atom and volumes by 2% on average. Its competing phases and elements may have used any of our builds. Put on one zero, their energies agreed within 0.13 meV per atom in nine of ten, but about one magnetic run in fifty ended in another state."}, "notes": ["A learned potential took the relaxation's first steps, and DFT finished it. No distortion of lower symmetry was looked for, except any that an order of spins or orbitals brings, so the crystal may be unstable against one.", "The hull is built from a list of measured and predicted phases of these elements, in the same method. Most of those were relaxed by a learned potential and then loosely by DFT, which in a few left the potential's cell as it was.", "In our tests the cohesive energies of 22 transition metals missed by 0.4 eV per atom on average, and a compound carries its elements' errors in proportion.", "The states at the Fermi level are averaged over about 0.1 eV.", "A label such as Fe1 counts that element's sites, in the structure's order.", "The formation energy is relative to hcp Sc (ferromagnetic in r²SCAN, unlike the real metal; the moments lower that metal by about 40 meV per Sc atom), ferromagnetic bcc Fe and graphite.", "Our list of phases has no other structure of this formula, so none was compared.", "r²SCAN puts the magnetic metals Cr, Fe and Co too low in energy beside many of their compounds, so one that has been made can seem unstable, most of all where that element is among its competing phases. In our tests, the formation energies of CoSb, Co₂P, Zr₂Co, HfCo₂, FeGe, FeSi and Cr₃Si lay about 0.1 to 0.2 eV per atom above measured ones, but those of Pt's alloys with Cr or Fe (CrPt₃, FePt, FePt₃ and Fe₃Pt) lay about as far below.", "r²SCAN can give a metal moments that are too large, or that the real one lacks, and can choose the wrong order."], "caution": "Some of these results are doubtful; see the notes after them.", "structure": {"cell": {"a": 4.783, "b": 9.418, "c": 9.988}, "sites": [["Sc", "8i", 0, 0, 0.3456], ["Fe", "4a", 0, 0, 0], ["Fe", "8e", 0.25, 0.25, 0], ["Fe", "8f", 0.25, 0.25, 0.25], ["C", "16m", 0, 0.1492, 0.1391]], "relaxed_in": "r²SCAN", "before_relaxation": {"source": "a calculated one from the Open Quantum Materials Database", "space_group": "Fmmm", "cell": {"a": 4.883, "b": 8.941, "c": 10.146}, "sites": [["Sc", "8i", 0, 0, 0.3553], ["Fe", "4a", 0, 0, 0], ["Fe", "8e", 0.25, 0.25, 0], ["Fe", "8f", 0.25, 0.25, 0.25], ["C", "16m", 0, 0.1564, 0.1334]]}}, "values": {"formation_energy_eV_per_atom": -0.05, "energy_above_hull_meV_per_atom": 192, "cohesive_energy_eV_per_atom": 5.67, "band_gap_eV": 0.0, "states_at_fermi_level_per_eV_per_atom": 0.69, "unenhanced_sommerfeld_coefficient_mJ_per_K2_per_mol_of_atoms": 1.62, "density_g_per_cm3": 6.16, "volume_Å3_per_atom": 10.22, "magnetic_order": "ferrimagnetic", "kind_of_order_is_decided_in_this_method": false, "net_moment_μB_per_formula_unit": 3.7, "dimensions_of_bonding": 3, "is_polar": false, "nearest_neighbours_Å": {"Fe–C": 1.89, "Sc–C": 2.5}, "neighbours": {"Sc": "6 C (2 at 2.50 and 4 at 2.78 Å), 10 Fe (4 at 2.81, 2 at 2.85 and 4 at 3.06 Å) and 3 Sc (2 at 3.06 and 1 at 3.08 Å) [2 more C at 3.31 Å]", "Fe1": "4 C at 1.98 Å, 4 Fe at 2.64 Å and 4 Sc at 2.85 Å", "Fe2": "4 C at 2.06 Å, 6 Fe (2 at 2.39, 2 at 2.50 and 2 at 2.64 Å) and 4 Sc at 3.06 Å", "Fe3": "4 C at 1.89 Å, 4 Fe (2 at 2.39 and 2 at 2.50 Å) and 4 Sc at 2.81 Å [FeC₄ tetrahedron, angles 101 to 120°]", "C": "5 Fe (2 at 1.89, 1 at 1.98 and 2 at 2.06 Å) and 3 Sc (1 at 2.50 and 2 at 2.78 Å)"}, "lowest_mixture_of_other_formulas": [{"formula": "Sc3FeC4", "space_group": "Immm", "share_of_atoms": 0.485, "formation_energy_eV_per_atom": -0.499, "structure_is_from": "the Materials Project"}, {"formula": "Fe", "share_of_atoms": 0.394}, {"formula": "C", "share_of_atoms": 0.121}], "energy_above_that_mixture_meV_per_atom": 192}, "notes_on_the_results": {"notes": ["Through its 6 C, Sc shares faces with 2 Sc, edges with 2 Sc and 7 Fe, and corners with 16 Fe. Through its 4 C, Fe1 shares edges with 6 Sc and 4 Fe, and corners with 8 Fe (Fe–C–Fe 140°). Through its 4 C, Fe2 shares edges with 6 Fe, and corners with 12 Sc and 4 Fe (Fe–C–Fe 122°). Through its 4 C, Fe3 shares edges with 4 Sc and 4 Fe, and corners with 4 Sc and 8 Fe (Fe–C–Fe 122 to 140°).", "The relaxed crystal is itself among the listed phases, one from OQMD.", "The magnetic order is undecided, since the lowest states are too close to rank with confidence."]}, "run_times": {"relaxation_and_ground_state": ["The learned potential PET-OMat, first guess at the structure, which DFT may not use (11 atoms): 9 s on 4 vCPUs (AMD EPYC).", "r²SCAN single point, 3 runs (11 atoms, spin-polarised): from 82 s (320 k-points, light settings) to 5.8 min (256 k-points, light settings) on 4 vCPUs (AMD EPYC), summing to 9.7 min.", "r²SCAN relaxation, 8 runs: from 12 s (11 atoms, 320 k-points, 8 steps) to 49 s (22 atoms, 180 k-points, spin-polarised, 7 steps) on 16 vCPUs (AMD EPYC), summing to 3.8 min.", "r²SCAN single point, 14 runs (11 atoms): from 10 s (320 k-points, light settings) to 33 s (320 k-points, spin-polarised, light settings) on 4 vCPUs (AMD EPYC), summing to 5.0 min.", "r²SCAN single point, 19 runs (spin-polarised): from 9 s (11 atoms, 320 k-points, light settings) to 47 s (22 atoms, 432 k-points) on 16 vCPUs (AMD EPYC), summing to 5.5 min.", "r²SCAN single point with band energies (11 atoms, 864 k-points, bands at 345 k-points, spin-polarised): 27 s on 16 vCPUs (AMD EPYC).", "Together these used 3.6 vCPU-hours."]}}